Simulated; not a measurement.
{"formula": "NdSe2", "space_group": "P2_1/c", "property": "band gap", "method": {"name": "HSE06, without phonons or spin–orbit coupling", "program": "our DFT code", "known_error": "In our tests on six semiconductors with 4f electrons in the core, HSE06's gap was narrower than the measured one, mostly an edge of absorption, by 0.35 eV on average and by up to 0.6."}, "notes": ["Real 4f levels can lie within the gap, and absorb light below it.", "Coordinates of k are in the reciprocal axes of the conventional cell.", "The remaining notes are on the crystal's structure and ground state.", "Nd is calculated as trivalent, with its 4f electrons held in the core, so their moment and levels are left out. Its PAW file is pslibrary's, regenerated with an added f projector that was set by agreement with VASP."], "caution": "The crystal's structure or ground state is in some doubt; see the notes after the results.", "structure": {"cell": {"a": 8.479, "b": 4.178, "c": 8.383, "beta": 90.11}, "sites": [["Nd", "4e", 0.2255, 0.2216, 0.3733], ["Se", "4e", 0.1318, 0.7434, 0.1252], ["Se", "4e", 0.498, 0.6826, 0.3822]], "relaxed_in": "r²SCAN+rVV10", "starting_structure": "a calculated one from the Materials Project"}, "values": {"band_gap_eV": 0.43, "gap_type": "indirect", "valence_top_at": "zone-boundary point k = (0.5, 0.5, −0.5)", "conduction_bottom_at": "Γ", "least_direct_gap_eV": 1.21, "least_direct_gap_at": "Γ"}, "ground_state": {"method": "r²SCAN+rVV10", "program": "our DFT code", "energy_above_hull_meV_per_atom": 0, "band_gap_eV": 0.15, "magnetic_order_without_4f_moments": "none"}, "notes_on_the_results": {"notes": ["The remaining notes are on the crystal's structure and ground state.", "Learned potentials relaxed some other structures of this formula and put them higher, and DFT didn't calculate them, so one may still be lower."]}, "run_times": {"this_property": ["Our DFT code, HSE06 single point with band energies (12 atoms, 72 k-points, bands at 2 k-points): 4.2 min on 16 vCPUs (AMD EPYC)."]}}